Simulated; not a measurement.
{"formula": "Sc5CuAu4", "space_group": "P4/mmm", "property": "Bader charges", "method": {"name": "r²SCAN, with Bader's analysis of the density", "program": "our DFT code", "known_error": "In our tests on over 100 crystals, our DFT code's and VASP's mean charges of an element differed by 0.01 e in the median, and by about 0.3 e at most, in perchlorates, where our DFT code's match a calculation with all the electrons."}, "notes": ["Sites are numbered by element in the order of the structure's list, and are given only where an element's atoms differ by 0.05 e or more.", "A Bader charge is not an oxidation state: in a salt it's usually smaller, and in an alloy it also counts how the atoms share the space.", "Our own script averages the atoms' charges, and gives any maximum of the density on a bond between two like atoms of a non-metal or metalloid to those atoms.", "Electrons between the atoms, as in an electride, count as an atom's unless the density has a maximum there.", "The values leave out spin–orbit coupling."], "structure": {"cell": {"a": 3.353, "c": 16.821}, "sites": [["Sc", "1a", 0, 0, 0], ["Sc", "2g", 0, 0, 0.2035], ["Sc", "2g", 0, 0, 0.4067], ["Cu", "1d", 0.5, 0.5, 0.5], ["Au", "2h", 0.5, 0.5, 0.1029], ["Au", "2h", 0.5, 0.5, 0.3057]], "relaxed_in": "r²SCAN", "starting_structure": "a calculated one from the Alexandria database"}, "values": {"mean_charges_e": {"Sc": 1.62, "Cu": -1.44, "Au": -1.67}, "charges_of_unlike_sites_e": {"Sc1": 1.66, "Sc2": 1.66, "Sc3": 1.58}, "mean_basin_volumes_Å3": {"Sc": 11.1, "Cu": 22.8, "Au": 27.7}}, "ground_state": {"method": "r²SCAN", "program": "our DFT code", "energy_above_hull_meV_per_atom": 8, "magnetic_order": "none"}, "run_times": {"this_property": ["Our DFT code, r²SCAN single point with Bader charges (10 atoms, 484 k-points): 31 s on 4 vCPUs (AMD EPYC)."]}}